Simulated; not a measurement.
{"formula": "MnCoIr2", "space_group": "I-4m2", "property": "Bader charges", "method": {"name": "r²SCAN, with Bader's analysis of the density", "program": "our DFT code", "known_error": "In our tests on over 100 crystals, our DFT code's and VASP's mean charges of an element differed by 0.01 e in the median, and by about 0.3 e at most, in perchlorates, where our DFT code's match a calculation with all the electrons."}, "notes": ["A Bader charge is not an oxidation state: in a salt it's usually smaller, and in an alloy it also counts how the atoms share the space.", "Our own script averages the atoms' charges, and gives any maximum of the density on a bond between two like atoms of a non-metal or metalloid to those atoms.", "Electrons between the atoms, as in an electride, count as an atom's unless the density has a maximum there.", "The values leave out spin–orbit coupling.", "The remaining notes are on the crystal's structure and ground state.", "r²SCAN puts the magnetic metals Cr, Fe and Co too low in energy beside many of their compounds, so one that has been made can seem unstable, most of all where that element is among its competing phases.", "A non-collinear magnetic order, of which none was calculated, may be lower.", "r²SCAN can give a metal moments that are too large, or that the real one lacks, and can choose the wrong order."], "caution": "The crystal's structure or ground state is in some doubt; see the notes after the results.", "values": {"mean_charges_e": {"Mn": 0.89, "Co": 0.34, "Ir": -0.61}, "mean_basin_volumes_Å3": {"Mn": 9.3, "Co": 10.2, "Ir": 16.6}}, "structure": {"cell": {"a": 3.701, "c": 7.702}, "sites": [["Mn", "2a", 0, 0, 0], ["Co", "2c", 0, 0.5, 0.25], ["Ir", "2b", 0, 0, 0.5], ["Ir", "2d", 0, 0.5, 0.75]], "relaxed_in": "r²SCAN", "starting_structure": "a calculated one from the Alexandria database"}, "ground_state": {"method": "r²SCAN", "program": "our DFT code", "energy_above_hull_meV_per_atom": 119, "magnetic_order": "antiferromagnetic"}, "notes_on_the_results": {"notes": ["The remaining notes are on the crystal's structure and ground state.", "In its magnetic order, a distortion strains the crystal by up to 2.2% and shifts atoms by up to 0.03 Å, which is averaged out in the structure that is given."]}, "run_times": {"this_property": ["Our DFT code, r²SCAN single point with Bader charges (8 atoms, 880 k-points, spin-polarised): 2.2 min on 16 vCPUs (Intel Xeon)."]}}